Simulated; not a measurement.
{"formula": "ErAuAl", "space_group": "Pnma", "property": "surface energy and work function", "of": {"face": "(0 0 1)", "termination": "Er, with Au at 0.81 Å beneath it as cut"}, "method": {"name": "r²SCAN on a slab", "program": "our DFT code", "known_error": "In our r²SCAN tests, work functions were 0.2 eV too low on average and up to 0.7 (37 faces of 16 crystals), and five elements' mean surface energies within 21% of measurement; compounds' are untested."}, "notes": ["The surface stress is rough: in our test on one face of a metal, it went from 0.8 to 1.9 N/m with the mesh and the thickness.", "The cut breaks 19.1 Er–Al (3.09 to 3.16 Å), 19.1 Er–Au (3.10 to 3.44 Å), 6.4 Au–Al (2.65 Å) and 6.4 Er–Er (3.64 Å) bonds per nm², for the two new faces together.", "The slab is bare and stoichiometric. A learned potential (PET-OMat) chose its cut and starting positions, from which r²SCAN relaxed it. A reconstruction may have been missed, and no other thickness was tried.", "The values leave out spin–orbit coupling.", "The remaining notes are on the crystal's structure and ground state.", "Er is calculated as trivalent, with its 4f electrons held in the core, so their moment and levels are left out. Its PAW file is pslibrary's, regenerated with an added f projector that was set by agreement with VASP.", "The ground state's values with spin–orbit coupling are our DFT code's without it, plus the changes that VASP finds in r²SCAN, since our DFT code can't add it with our PAW files that hold 4f electrons in the core."], "structure": {"cell": {"a": 7.1, "b": 4.417, "c": 7.72}, "sites": [["Er", "4c", 0.0083, 0.25, 0.1987], ["Au", "4c", 0.2848, 0.25, 0.9057], ["Al", "4c", 0.1743, 0.25, 0.5783]], "relaxed_in": "r²SCAN", "starting_structure": "a calculated one from the Materials Project", "slab": {"atoms": 24, "thickness_A": 15.4, "surface_cell": {"a": 4.42, "b": 7.1, "gamma": 90.0}}}, "values": {"surface_energy_J_per_m2": 1.55, "work_function_eV": 3.38, "tensile_surface_stress_averaged_over_directions_N_per_m": 2.1, "outer_atoms_move_out_from_slab_middle_A": {"Er": -0.2}}, "ground_state": {"method": "r²SCAN", "program": "our DFT code", "energy_above_hull_meV_per_atom": 0, "magnetic_order_without_4f_moments": "none"}, "run_times": {"this_property": ["The learned potential PET-OMat, first guess at the structure, which DFT may not use (12 atoms): 9 s on 4 vCPUs (Intel Xeon).", "The learned potential PET-OMat, screening and relaxations of candidate slabs, 3 runs (at most 112 atoms): from 33 s (1 face) to 4.8 min (13 faces) on 16 vCPUs (AMD EPYC), summing to 5.9 min.", "Our DFT code, r²SCAN relaxation in a fixed cell, 3 runs (24 atoms, cell with vacuum): from 32 s (45 k-points, 5 steps) to 57 s (54 k-points, 5 steps) on 16 vCPUs (Intel Xeon), summing to 2.4 min.", "Our DFT code, r²SCAN single point, 6 runs: from 23 s (12 atoms, 936 k-points) to 62 s (12 atoms, 1,014 k-points) on 16 vCPUs (Intel Xeon), summing to 4.3 min.", "Together these used 3.3 vCPU-hours.", "These runs were for 3 cuts of its faces together."]}}